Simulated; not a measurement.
{"formula": "Li10N3I", "space_group": "P-6m2", "property": "spin–orbit splittings at the band edges", "method": {"name": "r²SCAN with spin–orbit coupling", "program": "dft", "known_error": "In our tests on 11 semiconductors with no atom heavier than tellurium, r²SCAN's split-off energies were typically 5% under the measured ones (in Carrier and Wei, arXiv:cond-mat/0403409), while its gaps are usually too narrow, and its spin splittings have had only one test against measurement (Sakano et al., arXiv:1205.3005)."}, "notes": ["The bands, and so the gap, were made self-consistent with spin–orbit coupling, with no atom moved.", "The remaining notes are on the crystal's structure and ground state.", "The gap in r²SCAN is typically 20 to 30% too narrow, by our tests."], "structure": {"cell": {"a": 7.428, "c": 3.911}, "sites": [["Li", "1a", 0, 0, 0], ["Li", "3j", 0.1614, 0.8386, 0], ["Li", "3j", 0.5542, 0.4458, 0], ["Li", "3k", 0.8411, 0.1589, 0.5], ["N", "3j", 0.8422, 0.1578, 0], ["I", "1d", "1/3", "2/3", 0.5]], "relaxed_in": "r²SCAN", "starting_structure": "a calculated one, made by putting other elements into a structure from the Materials Project or the Crystallography Open Database and relaxing it with the learned potential PET-OMat"}, "values": {"r²SCAN_gap_without_the_coupling_eV": 1.91, "r²SCAN_gap_with_the_coupling_eV": 1.9, "valence_top_at": "H", "conduction_bottom_at": "A", "valence_spin_splitting_meV": 9, "conduction_spin_splitting_meV": 0, "conduction_spin_splitting_coefficient_α_eV_Å": "under 0.05"}, "ground_state": {"method": "r²SCAN", "program": "dft", "energy_above_hull_meV_per_atom": 0, "magnetic_order": "none"}, "notes_on_the_results": {"notes": ["Without the coupling, neither edge is a threefold level that lies clear of the other bands, so no split-off energy is given.", "Spins at the valence edge: the band's two branches lie 9.2 meV apart. The edge is a valley away from the k-points at which time reversal makes them meet, so it has no linear coefficient. Of such points the band comes nearest to the edge at L, 164 meV lower, near which its branches part by 2αk, with α of 0.13 eV Å along [0 1 0] and next to nothing across it.", "Spins at the conduction edge: the band's two branches lie within 1 meV of each other. Near A they have no splitting that is linear in k, or one with a coefficient under 0.05 eV Å."]}, "run_times": {"this_property": ["r²SCAN+SOC single point with band energies (14 atoms, 54 k-points, with a search for the band edges over many further k-points): 10 s on 16 vCPUs (AMD EPYC)."]}}